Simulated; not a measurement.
{"material": "amorphous Sn₇₅Zn₁₅In₁₀ oxide", "family": "amorphous oxide semiconductors", "design": {"base": "Sn", "second": "Zn", "second_percent": 15, "third": "In", "third_percent": 10, "fourth": null, "fourth_percent": 0}, "nominal_atomic_percent": {"In": 3.57, "O": 64.29, "Sn": 26.79, "Zn": 5.36}, "method": "One cell of this glass, which learned potentials quenched from the melt and DFT then relaxed. One cell's values scatter about the glass's. Springs kept the hot anions from pairing. So fast a quench leaves more disorder than a real glass has, and the composition may really crystallise or unmix. VASP then calculated the cells in r²SCAN+rVV10 at one k-point, without spin. A cell counts as relaxed if no force is over 0.15 eV/Å. A learned potential proposes how the ions follow a strain or a field, and directions in which it slides are pinned. That can leave one cell's modulus a fifth too high. The moduli are Voigt's averages, an upper bound. Neighbours are counted within 1.32 times the cation's usual distance to its three nearest anions, and their means are over the cations. The mean bond length averages each kind of bond's median. The formation energy is from the elements' crystals and molecules, whose runs had their own cutoff and k-meshes, with no correction. The electrons' responses are plain r²SCAN's. The spectrum is of independent electrons on a finer mesh, with the empty bands raised by HSE06's shift. Tauc's line is fitted where α is 30,000 to 200,000 per cm, and no gap is given where it ends well below the cells' lowest transitions. The index is at 633 nm, from ε∞ in a finite field, with that spectrum's dispersion.", "check_against_measurements": {"summary": "Against measurements on dense films and bulk glasses of oxides and oxynitrides, this method's mean error, and its root-mean-square error in a change, were: density 1% low and 5% (45 cases); Young's modulus 18% low and 21% (29 cases); index 1% high and 3% (34 cases); dielectric constant κ 3% low and 37% (76 cases); Tauc gap 13% low and 23% (31 cases, and 1 with no value). Over amorphous materials of all sorts, they were 1% high and 2% for 50 bond lengths, and 1% high and 13% for 53 coordination numbers. No formation energy or thermal conductivity was compared.", "properties": {"density": {"bar": "met", "least_change_taken_as_resolved": "12%"}, "Young's modulus": {"bar": "missed, with an error in a change of 21% (23% among films), against a bar of 11% and 64% for predicting no change", "least_change_taken_as_resolved": "26%"}, "refractive index": {"bar": "missed, with an error in a change of 4.1% among films, against a bar of 3.5% and 19% for predicting no change", "least_change_taken_as_resolved": "7%"}, "dielectric constant κ": {"bar": "missed, with an error in a change of 37% (45% among films), against a bar of 15% and 90% for predicting no change", "least_change_taken_as_resolved": "57%"}, "mean bond length": {"bar": "missed, with an error in a change of 2.7% among films, against a bar of 2% and 22% for predicting no change", "least_change_taken_as_resolved": "4%"}, "mean coordination number": {"bar": "missed, with an error in a change of 13% (15% among films), against a bar of 10% and 69% for predicting no change", "least_change_taken_as_resolved": "17%"}}}, "atoms_in_the_cell": {"In": 4, "O": 65, "Sn": 27, "Zn": 5}, "density_g_per_cm3": 6.544, "youngs_modulus_gpa": 122.427, "mean_coordination": 5.583, "mean_bond_length_angstrom": 2.066, "formation_energy_ev_per_atom": -1.724, "bulk_modulus_gpa": 116.062, "shear_modulus_gpa": 46.227, "failures": [], "structure_from_the_learned_potential": {"cubic_cell_side_angstrom": 10.87, "positions_angstrom": {"In": [[0.4, 8.828, 1.345], [6.366, 1.696, 6.683], [6.126, 8.669, 3.784], [8.758, 1.483, 4.114]], "O": [[4.529, 10.138, 3.744], [5.462, 6.779, 7.996], [1.794, 3.258, 9.731], [9.899, 1.763, 10.493], [9.06, 3.514, 7.191], [2.225, 7.904, 0.96], [1.846, 2.018, 1.023], [8.017, 5.378, 5.186], [1.658, 6.764, 6.923], [9.449, 9.491, 7.69], [7.275, 10.796, 3.349], [2.791, 0.925, 9.213], [5.511, 4.901, 4.786], [3.545, 9.298, 6.407], [0.018, 4.114, 1.598], [3.874, 4.493, 0.222], [7.045, 8.686, 1.582], [7.82, 1.882, 8.43], [5.372, 6.979, 2.616], [6.23, 3.864, 7.372], [2.605, 5.216, 2.476], [1.707, 9.454, 8.397], [9.938, 7.242, 6.242], [4.304, 1.551, 7.127], [4.377, 9.5, 8.978], [4.023, 9.883, 0.608], [8.839, 3.398, 3.194], [1.834, 10.285, 2.855], [10.621, 1.936, 5.348], [5.327, 7.453, 10.811], [2.89, 4.797, 5.267], [0.337, 0.904, 8.187], [10.274, 6.973, 1.106], [8.064, 8.681, 4.804], [7.961, 5.628, 2.314], [6.192, 10.35, 6.594], [1.915, 3.235, 7.28], [0.312, 4.655, 5.331], [6.965, 0.046, 0.357], [7.393, 2.606, 0.708], [2.767, 7.693, 4.085], [5.538, 4.042, 2.412], [3.724, 4.712, 8.311], [1.222, 5.579, 10.395], [8.012, 5.819, 7.776], [2.877, 2.548, 3.842], [5.838, 7.619, 5.674], [4.624, 1.588, 1.803], [9.466, 1.083, 2.174], [2.992, 7.015, 9.248], [6.316, 4.909, 10.344], [6.62, 2.33, 4.553], [2.166, 0.599, 5.663], [9.91, 9.37, 2.806], [10.649, 5.327, 8.276], [1.472, 10.387, 0.156], [0.696, 9.119, 5.471], [8.378, 0.819, 6.056], [5.197, 2.332, 9.707], [8.202, 6.994, 10.351], [0.101, 6.813, 3.703], [9.043, 4.301, 10.333], [10.623, 7.782, 9.283], [6.943, 9.188, 8.977], [9.522, 9.749, 0.147]], "Sn": [[1.612, 6.255, 4.94], [2.664, 9.701, 4.579], [6.362, 5.763, 6.449], [7.69, 4.044, 8.801], [4.634, 5.927, 9.657], [5.45, 3.14, 0.602], [9.75, 1.679, 7.209], [2.864, 0.025, 7.436], [5.767, 9.475, 10.608], [0.937, 1.33, 10.07], [9.946, 8.322, 4.486], [0.361, 8.354, 7.39], [2.707, 8.833, 10.108], [8.815, 8.723, 9.467], [1.915, 4.155, 0.793], [9.33, 2.905, 1.203], [6.851, 6.708, 1.089], [8.372, 10.268, 1.75], [1.591, 2.784, 5.372], [10.117, 6.012, 10.239], [7.131, 4.289, 3.709], [1.76, 5.22, 8.379], [3.931, 4.251, 3.672], [9.616, 5.279, 6.489], [3.575, 2.729, 8.609], [2.968, 0.445, 1.612], [5.3, 8.71, 7.308]], "Zn": [[3.451, 7.149, 2.254], [8.008, 9.773, 6.4], [5.609, 0.956, 3.405], [9.999, 5.657, 2.49], [7.897, 1.238, 10.153]]}}, "structure_relaxed_by_dft": {"cubic_cell_side_angstrom": 10.848, "positions_angstrom": {"In": [[0.404, 8.835, 1.357], [6.348, 1.682, 6.679], [6.094, 8.663, 3.771], [8.758, 1.47, 4.106]], "O": [[4.482, 10.142, 3.703], [5.453, 6.764, 7.988], [1.79, 3.242, 9.715], [9.892, 1.763, 10.465], [9.091, 3.502, 7.219], [2.219, 7.891, 0.96], [1.849, 2.002, 1.035], [8.011, 5.354, 5.184], [1.657, 6.754, 6.893], [9.433, 9.496, 7.67], [7.238, 10.751, 3.357], [2.8, 0.916, 9.202], [5.505, 4.882, 4.788], [3.537, 9.285, 6.384], [0.03, 4.098, 1.603], [3.87, 4.471, 0.223], [7.027, 8.664, 1.552], [7.807, 1.859, 8.407], [5.365, 6.962, 2.611], [6.224, 3.85, 7.363], [2.604, 5.206, 2.482], [1.708, 9.437, 8.367], [9.913, 7.236, 6.237], [4.289, 1.549, 7.102], [4.364, 9.487, 8.961], [4.009, 9.875, 0.613], [8.833, 3.391, 3.183], [1.786, 10.27, 2.845], [10.587, 1.924, 5.336], [5.3, 7.442, 10.789], [2.902, 4.782, 5.26], [0.353, 0.885, 8.169], [10.262, 6.978, 1.115], [8.028, 8.624, 4.789], [7.948, 5.631, 2.323], [6.167, 10.328, 6.584], [1.898, 3.228, 7.267], [0.318, 4.642, 5.308], [6.92, 0.065, 0.361], [7.389, 2.605, 0.688], [2.766, 7.689, 4.072], [5.543, 4.034, 2.402], [3.726, 4.703, 8.286], [1.227, 5.561, 10.381], [8.001, 5.811, 7.768], [2.868, 2.533, 3.823], [5.804, 7.595, 5.655], [4.621, 1.601, 1.801], [9.425, 1.079, 2.159], [2.978, 7.006, 9.224], [6.308, 4.906, 10.336], [6.618, 2.328, 4.547], [2.148, 0.607, 5.647], [9.866, 9.355, 2.806], [10.633, 5.345, 8.261], [1.455, 10.357, 0.143], [0.684, 9.123, 5.456], [8.357, 0.799, 6.035], [5.195, 2.325, 9.675], [8.188, 6.983, 10.326], [0.106, 6.808, 3.697], [9.032, 4.302, 10.328], [10.619, 7.79, 9.274], [6.922, 9.153, 8.961], [9.485, 9.749, 0.139]], "Sn": [[1.627, 6.238, 4.918], [2.635, 9.688, 4.566], [6.35, 5.747, 6.44], [7.683, 4.03, 8.794], [4.618, 5.914, 9.642], [5.45, 3.124, 0.595], [9.724, 1.645, 7.204], [2.855, 0.03, 7.417], [5.746, 9.457, 10.589], [0.946, 1.318, 10.053], [9.919, 8.308, 4.479], [0.363, 8.344, 7.374], [2.69, 8.821, 10.086], [8.8, 8.713, 9.441], [1.916, 4.137, 0.798], [9.314, 2.906, 1.193], [6.837, 6.686, 1.075], [8.333, 10.248, 1.746], [1.577, 2.774, 5.36], [10.108, 6.015, 10.227], [7.127, 4.281, 3.699], [1.763, 5.225, 8.363], [3.937, 4.231, 3.663], [9.606, 5.266, 6.478], [3.566, 2.723, 8.589], [2.977, 0.443, 1.642], [5.281, 8.687, 7.295]], "Zn": [[3.45, 7.144, 2.238], [7.982, 9.733, 6.374], [5.6, 0.973, 3.41], [9.989, 5.64, 2.494], [7.912, 1.203, 10.13]]}}, "run_times": ["melt and quench on the learned potential PET-MAD-S 1.6 (with VASP's single points, to correct its pressure), 6 runs (98 to 103 atoms): 2,410 to 4,964 s each on 16 vCPUs (AMD EPYC, Intel Xeon).", "r²SCAN+rVV10 relaxation in VASP, 6 runs (98 to 103 atoms): 774 to 2,863 s each on 16 vCPUs (AMD EPYC, Intel Xeon).", "r²SCAN response to a field in VASP, 4 runs (98 to 103 atoms): 1,680 to 4,906 s each on 16 vCPUs (AMD EPYC, Intel Xeon).", "r²SCAN+rVV10 force constants in VASP, 4 runs (98 to 103 atoms): 1,894 to 3,441 s each on 16 vCPUs (AMD EPYC).", "r²SCAN+rVV10 elastic constants in VASP, 6 runs (98 to 103 atoms): 2,196 to 3,398 s each on 16 vCPUs (AMD EPYC, Intel Xeon).", "HSE06 levels in VASP, 4 runs (98 to 103 atoms): 235 to 441 s each on 16 vCPUs (AMD EPYC).", "r²SCAN optical spectrum in VASP, 4 runs (98 to 103 atoms): 1,256 to 2,143 s each on 16 vCPUs (AMD EPYC, Intel Xeon)."]}